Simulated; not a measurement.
{"formula": "PtBi2S", "space_group": "R-3m", "property": "optical response and colour of a metal", "method": {"name": "r²SCAN", "program": "dft", "known_error": "In our tests on 21 metals, its reflectance near 633 nm missed the measured one by 4 percentage points in the median, but by 19 to 28 in copper, TiN and AuAl₂, and in an earlier test by 38 in VN."}, "notes": ["The spectrum is that of independent particles, without local fields or spin–orbit coupling. The free electrons' damping isn't calculated, but taken as 0.1 eV. The transitions between bands are smeared by 0.1 eV, and their lifetimes, which would smooth peaks and dips, are left out.", "A reflectance is a flat surface's at normal incidence, and the colour is that of its mirror reflection in daylight. They and ε are means over polarisations. The film is free-standing and has that mean ε, and the sunlight is AM1.5G. The sphere is far smaller than the wavelength, and a value for a range is a mean over photon energy. The dip is the lowest clear local minimum from 390 to 750 nm, and its place is only rough.", "The lowest plasmon is taken as the first energy at which ε₁ rises through zero with an ε₂ under 2, or under 5 if that zero is sharp. The strongest peak of energy loss can lie far higher. Over 8 eV ε₁ often grazes zero, so the plasmon can be many eV wide, and another zero could have counted. Its energy hasn't been tested against measurement."], "structure": {"cell": {"a": 3.909, "c": 21.789}, "sites": [["Pt", "3a", 0, 0, 0], ["Bi", "6c", 0, 0, 0.256], ["S", "3b", 0, 0, 0.5]], "relaxed_in": "r²SCAN", "starting_structure": "a calculated one from the Alexandria database"}, "values": {"unscreened_plasma_energy_of_free_electrons_eV": 6.79, "least_unscreened_plasma_energy_over_polarisations_eV": 6.51, "polarisation_of_plasmon_and_onset": "none, as they are those of the mean ε", "lowest_plasmon_eV": 8.98, "interband_onset_eV": null, "reflectance_percent": {"450 nm": 62, "550 nm": 64, "633 nm": 60, "650 nm": 59}, "permittivity_at_633_nm": {"ε1": -2.2, "ε2": 26}, "dip_in_reflectance": {"wavelength_nm": 740, "reflectance_percent": 57}, "interband_ε2": {"0.5 eV": 86, "0.75 eV": 60, "1 eV": 31, "1.25 eV": 20, "1.5 eV": 16, "2 eV": 26, "3 eV": 17, "5 eV": 4.0}, "plasmonic_quality_−ε1/ε2_at_633_nm": 0.09, "colour_CIELAB": {"L*": 84, "a*": -3, "b*": 0, "C*": 3}, "sunlight_absorbed_by_an_opaque_piece_percent": 30, "daylight_through_a_10_nm_film_percent": 16, "width_of_hyperbolic_range_eV": 0.0, "absorption_of_a_small_sphere_in_water_um2_per_um3": {"400 to 700 nm": 11, "700 to 1350 nm": 4.9}, "mean_interband_ε2_from_800_to_2500_nm": 39}, "ground_state": {"method": "r²SCAN", "program": "dft", "energy_above_hull_meV_per_atom": 134, "magnetic_order": "none"}, "notes_on_the_results": {"notes": ["The free electrons' plasma energy is 6.79 eV (6.9 across c and 6.5 along c). With the transitions between bands, the lowest plasmon lies at 8.98 eV, where the mean ε₁ rises through zero and ε₂, with the free electrons' part, is 1.8.", "Up to 8 eV, the mean ε₂ of the transitions between bands has local peaks of 84 at 0.6 eV, 27 at 2.1 eV and 5.1 at 5.3 eV. It is already over 1 at 0.3 eV, the lowest energy that is looked at, so no onset is given. A clear window, in which it stays under 1 just above the plasmon, is looked for only where the plasmon lies under 5 eV.", "At 633 nm, by axis, ε is 1.1 + 26i across c and −9.0 + 25i along c. Depending on the polarisation, it reflects 57% across c and 65% along c, a contrast of 7 points by the unrounded values.", "Between 0.5 and 5 eV, a small sphere of it in water absorbs with its most prominent peak at 1.60 eV, where its cross-section for each volume is 9.4 μm² per μm³ and ε is −3.7 + 16i for the polarisation that absorbs most. By 5 eV that cross-section has risen further, to 125. The sphere's plasmon needs ε₁ near −3.5 and a small ε₂.", "From 1.70 eV to 2.04 eV, ε₁ is negative for one polarisation and positive for another. But to count as hyperbolic it has to be larger in size than ε₂ in both, and no such range is 0.05 eV wide. Within that stretch it comes nearest at 1.88 eV, where ε is 1.5 + 24i across c and −8.3 + 26i along c."]}, "run_times": {"this_property": ["r²SCAN single point with independent-particle optics (4 atoms, 722 k-points, 361-point k-mesh for the optics, 62 bands, k·p interpolation between the k-points): 45 s on 4 vCPUs (Intel Xeon)."]}}